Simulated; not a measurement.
{"formula": "CoGa2O4", "space_group": "Imma", "property": "the paramagnet's gap, local moments and mass enhancement, from its d electrons' repulsion", "method": {"name": "DFT+DMFT, starting from the crystal as relaxed in r²SCAN+U (U = 2.3 eV on Co)", "program": "w2dynamics 1.1.5; Quantum ESPRESSO 7.5; TRIQS 4.0.2", "settings": {"double_counting": "following", "bands": "pbesol", "kelvin": 600, "anion_u": true}, "run_in": "PBEsol+DMFT at 600 K", "by_quantity": ["band gap: PBEsol+DMFT at 600 K, paramagnetic"], "in_general": "Dynamical mean-field theory solves open d shells' density–density repulsion by quantum Monte Carlo, without magnetic order, spin–orbit coupling or correlations between atoms. It starts from DFT, with a fixed U lowering anions' p levels. U is from linear response (±0.5 eV), and J 70% of the atom's. Gaps are mostly within 1 eV of measurement (Fe₂O₃'s is nearly doubled), γ within about threefold. Some Mott insulators stay metallic. This calculation starts from PBEsol's bands. In our tests its gaps on r²SCAN's and PBEsol's bands differed by up to about 0.8 eV, either way. On r²SCAN's its γ was lower in 9 of 10 metals, typically by 15%, and so further below measurement in 8. On r²SCAN's bands over a third of the high-spin oxides of Mn, Fe and Co didn't settle, and so got no values. On PBEsol's, the fluoride MnF₂'s gap is 2 to 4 eV too narrow. Quantum ESPRESSO gives the bands and U. TRIQS gives the orbitals and lattice sums, and w2dynamics the Monte Carlo, which TRIQS repeats. Our own scripts run the loop, fit the self-energy, and derive gaps, masses and γ.", "caveats": ["A broad band may give none, though it holds many states. The gap is found from a self-energy that is continued from imaginary frequencies, so gaps that differ by under about 0.4 eV may differ only by noise.", "Hund's coupling, the double counting and the use of a U on anions were chosen here to suit measured gaps, masses and heat capacities, perhaps including this crystal's.", "The real crystal is a cubic spinel with somewhat over half its Co on octahedral sites, mixed with Ga, and the rest on tetrahedral ones. This is an ordered model with all of it on octahedral sites, in Imma, whose a and b axes lie at 45° to the cube's."]}, "notes": ["DFT+DMFT of the paramagnet at 600 K, by w2dynamics and TRIQS on Quantum ESPRESSO's PBEsol bands without spin. The p levels are lowered by a fixed U, from linear response in other compounds: 8 eV on O. The d shells have U from linear response and J at 70% of the free atom's: 8.6 and 0.88 eV for Co."], "structure": {"cell": {"a": 5.794, "b": 5.935, "c": 8.356}, "sites": [["Co", "4c", 0.25, 0.25, 0.25], ["Ga", "4a", 0, 0, 0], ["Ga", "4e", 0, 0.25, 0.6345], ["O", "8h", 0, 0.0043, 0.235], ["O", "8i", 0.2349, 0.25, 0.9978]], "relaxed_in": "r²SCAN+U (U = 2.3 eV on Co)", "starting_structure": "a calculated one from the Alexandria database"}, "values": {"paramagnet's_state_by_DMFT_(insulator_semimetal_bad_metal_damped_metal_or_Fermi_liquid)": "insulator", "paramagnet's_gap_by_DMFT_in_eV": 2.2, "magnetic_ions'_share_of_the_states_at_the_poorer_edge_of_the_gap_by_DMFT_taken_as_0_if_there_is_no_gap_or_a_wide_band_sets_it_in_%": 0, "mass_enhancement_by_DMFT": null, "electronic_heat_capacity_coefficient_γ_by_DMFT_per_formula_unit_in_mJ/(mol_K²)": null, "paramagnet's_largest_lasting_local_moment_along_one_axis_by_DMFT_in_μB": 2.9, "largest_instantaneous_local_moment_along_one_axis_by_DMFT_in_μB": 2.89}, "notes_on_the_results": {"notes": ["The paramagnet is an insulator, with a gap of 2.2 eV, where the bands have none. A wide band with few states sets that gap. The main bodies of states begin 3.1 eV apart, and are 92% Co d on the filled side and 3% Co d on the empty one. Most estimates of the gap, from different parts of the samples, lie between 2.1 and 2.4 eV.", "Co's d shell holds 7.11 electrons with its share of the bonds (7.45 in the bands), and that number fluctuates by ±0.36. Electrons in each orbital, lowest level first (x lies along a, and z at right angles to a and b): t₂g 1.89; t₂g (dyz) 1.83; t₂g 1.28; eg (dz²) 1.05; eg (dxy) 1.06.", "Co's moment is 2.89 μB at any instant, as a root mean square along one axis, and 2.87 μB of that lasts rather than being screened. Its d states peak at about −1.9 and +4.1 eV from the middle of the gap. Peaks that lie over 1 eV away are rough, and may merge. A broad band may give none, though it holds many states. The gap is found from a self-energy that is continued from imaginary frequencies, so gaps that differ by under about 0.4 eV may differ only by noise."]}, "run_times": {"this_calculation": ["Quantum ESPRESSO, DFPT@PBEsol linear-response Hubbard U with its ground state (14 atoms, 1 perturbed atom, coarse k- and q-meshes): 15 min on 16 vCPUs (AMD EPYC)."]}}